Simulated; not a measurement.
{"formula": "AcFeHfO5", "space_group": "C2/c", "property": "electric field gradients and quadrupole couplings", "method": {"name": "r²SCAN+U (U = 2.5 eV on Fe)", "program": "dft", "known_error": "In our tests on 74 crystals, none a known magnet or with a U, 83 quadrupole couplings lay typically 10% from the measured ones, but small ones can be far off, and in four salts with nearly degenerate d orbitals Fe's Mössbauer splittings were mostly 1.6 to 3 times too large."}, "notes": ["The gradients are for atoms at rest. Vzz is the tensor's principal value of largest size. A coupling is the size of eQVzz/h, for the isotope's tabulated quadrupole moment Q (Stone, IAEA, INDC(NDS)-0833, 2021). A site's number counts its element's sites in the structure's order.", "Spin–orbit coupling is left out, which can move the gradients at and beside Hf. In our tests it moved some heavy elements' by next to nothing, and Bi's in Bi₂Se₃ by over half.", "We haven't compared a gradient at Ac with measurement, so the known error doesn't cover it.", "The gradients are those of the magnetic state, whose order, uneven filling of the orbitals or slight distortion can give a site a gradient or an asymmetry that the structure's symmetry forbids. Where it makes a site's atoms differ, the largest is given. An NQR line leaves out the hyperfine field of that order, which would split it.", "The remaining notes are on the crystal's structure and ground state.", "In our tests on oxides, the gap in r²SCAN with a U missed measured ones by 0.5 eV on average, and was about as often too wide as too narrow.", "r²SCAN+U can choose the wrong magnetic order, or give one to a crystal that really has none."], "values": {"sites": {"Fe": {"Vzz_1e21_V_per_m2": 3.45, "asymmetry": 0.4}, "Ac": {"Vzz_1e21_V_per_m2": 61.0, "asymmetry": 0.16}, "Hf": {"Vzz_1e21_V_per_m2": -27.7, "asymmetry": 0.36, "isotope": "177Hf", "quadrupole_coupling_size_MHz": 2254, "highest_NQR_line_MHz": 477}, "O1": {"Vzz_1e21_V_per_m2": -1.0, "asymmetry": 0.63, "Vzz_axis": "at 37° to its shortest bond (to Hf)", "isotope": "17O", "quadrupole_coupling_size_MHz": 0.621, "highest_NQR_line_MHz": 0.175}, "O2": {"Vzz_1e21_V_per_m2": 2.37, "asymmetry": 0.33, "Vzz_axis": "towards a neighbouring Fe", "isotope": "17O", "quadrupole_coupling_size_MHz": 1.47, "highest_NQR_line_MHz": 0.431}, "O3": {"Vzz_1e21_V_per_m2": 2.27, "asymmetry": 0.2, "Vzz_axis": "towards a neighbouring Fe", "isotope": "17O", "quadrupole_coupling_size_MHz": 1.4, "highest_NQR_line_MHz": 0.418}}}, "structure": {"cell": {"a": 6.981, "b": 9.565, "c": 7.558, "beta": 112.05}, "sites": [["Fe", "4e", 0, 0.3169, 0.25], ["Ac", "4e", 0, 0.6687, 0.25], ["Hf", "4a", 0, 0, 0], ["O", "4e", 0, 0.9251, 0.25], ["O", "8f", 0.1043, 0.2035, 0.1019], ["O", "8f", 0.1873, 0.4423, 0.4199]], "relaxed_in": "r²SCAN+U (U = 2.5 eV on Fe)", "starting_structure": "a calculated one from the Alexandria database"}, "ground_state": {"method": "r²SCAN+U", "program": "dft", "energy_above_hull_meV_per_atom": 55, "magnetic_order": "antiferromagnetic"}, "notes_on_the_results": {"notes": ["By Löwdin's projections, O1's p orbital along the axis of Vzz holds 1.66 electrons, and the two across it 1.65 each on average; O2's p orbital along the axis of Vzz holds 1.65 electrons, and the two across it 1.69 each on average; O3's p orbital along the axis of Vzz holds 1.65 electrons, and the two across it 1.70 each on average. These counts move charge from anions to cations, so they compare only between sites with like neighbours, and to about 0.03 electron. In our tests an imbalance of under 0.2 electron followed the gradient poorly."]}, "run_times": {"this_property": ["r²SCAN+U single point with electric field gradients (32 atoms, 90 k-points, spin-polarised): 69 s on 16 vCPUs (Intel Xeon).", "r²SCAN+U single point (32 atoms, 90 k-points, spin-polarised): 2.0 min on 16 vCPUs (Intel Xeon).", "Together these used 51 vCPU-minutes."]}}